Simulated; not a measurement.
{"formula": "C32H26O2", "space_group": "P-1", "property": "band gap", "method": {"name": "HSE06, without phonons or spin–orbit coupling, but for the values that name the coupling", "program": "dft", "known_error": ""}, "notes": ["Coordinates of k are in the reciprocal axes of the conventional cell."], "structure": {"cell": {"a": 6.8, "b": 8.611, "c": 10.306, "alpha": 99.64, "beta": 97.93, "gamma": 107.76}, "sites": [["C", "2i", 0.0044, 0.1642, 0.0514], ["C", "2i", 0.0219, 0.3336, 0.1002], ["C", "2i", 0.0777, 0.2481, 0.6036], ["C", "2i", 0.1311, 0.7031, 0.5792], ["C", "2i", 0.1205, 0.2547, 0.7417], ["C", "2i", 0.1695, 0.9443, 0.0486], ["C", "2i", 0.1758, 0.1095, 0.0991], ["C", "2i", 0.1969, 0.4439, 0.1887], ["C", "2i", 0.208, 0.2017, 0.5227], ["C", "2i", 0.2864, 0.2108, 0.7971], ["C", "2i", 0.3378, 0.8831, 0.0975], ["C", "2i", 0.3571, 0.2301, 0.1882], ["C", "2i", 0.3683, 0.3921, 0.2318], ["C", "2i", 0.3751, 0.1584, 0.5806], ["C", "2i", 0.4135, 0.8959, 0.2282], ["C", "2i", 0.4167, 0.1591, 0.7177], ["H", "2i", -0.0049, 0.614, 0.6027], ["H", "2i", 0.0195, 0.2923, 0.8036], ["H", "2i", 0.1048, 0.623, 0.9361], ["H", "2i", 0.1688, 0.8259, 0.6459], ["H", "2i", 0.2071, 0.5721, 0.2247], ["H", "2i", 0.1801, 0.1976, 0.4161], ["H", "2i", 0.2652, 0.6593, 0.5923], ["H", "2i", 0.314, 0.2151, 0.9038], ["H", "2i", 0.3398, 0.95, 0.3025], ["H", "2i", 0.3986, 0.8177, 0.0215], ["H", "2i", 0.4904, 0.1917, 0.2186], ["H", "2i", 0.4775, 0.1236, 0.518], ["H", "2i", 0.5094, 0.4824, 0.2979], ["O", "2i", 0.0935, 0.7123, 0.4418]], "relaxed_in": "r²SCAN+rVV10", "starting_structure": "a measured one from the Crystallography Open Database"}, "values": {"band_gap_eV": 2.21, "gap_type": "direct", "valence_top_at": "zone-boundary point k = (−0.5, 0.5, 0.5)", "conduction_bottom_at": "zone-boundary point k = (−0.5, 0.5, 0.5)", "least_direct_gap_eV": 2.21, "band_gap_with_spin_orbit_eV": 2.21}, "ground_state": {"method": "r²SCAN+rVV10", "program": "dft", "energy_above_hull_meV_per_atom": 188, "band_gap_eV": 1.68, "magnetic_order": "none"}, "notes_on_the_results": {"notes": ["Spin–orbit coupling doesn't change the gap in r²SCAN on this structure, and so is taken not to change HSE06's.", "The remaining notes are on the crystal's structure and ground state.", "Its volume ends 7% smaller than in the measured structure from which it began. The calculation leaves out thermal and zero-point expansion."]}, "run_times": {"this_property": ["HSE06 single point with band energies (60 atoms, 24 k-points, bands at 4 k-points): 28 s on 32 vCPUs (Intel Xeon).", "r²SCAN single point, 2 runs (60 atoms): 7 s (24 k-points) and 21 s (72 k-points) on 16 vCPUs (AMD EPYC).", "r²SCAN single point with band energies, 3 runs (60 atoms, 24 k-points): from 10 s (bands at 30 k-points) to 18 s (bands at 76 k-points) on 16 vCPUs (AMD EPYC), summing to 40 s.", "r²SCAN+SOC single point with band energies (60 atoms, 24 k-points, with a search for the band edges over many further k-points): 16 s on 16 vCPUs (AMD EPYC).", "Together these used 37 vCPU-minutes.", "Of these, the runs added for a study of the band edges with spin–orbit coupling (methods run: r²SCAN, r²SCAN+SOC) used 22 vCPU-minutes.", "A calculation may also rest on runs that weren't added for it."]}}